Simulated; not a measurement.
{"formula": "Mg3Ag4", "space_group": "I4/mmm", "property": "surface energy and work function", "of": {"face": "(1 1 0)", "termination": "Mg3Ag4, with Mg3Ag4 at 2.34 Å beneath it as cut"}, "method": {"name": "r²SCAN on a slab", "program": "dft", "known_error": "In our r²SCAN tests, work functions were 0.2 eV too low on average and up to 0.7 (37 faces of 16 crystals), and five elements' mean surface energies within 21% of measurement; compounds' are untested."}, "notes": ["The surface stress is rough: in our test on one face of a metal, it went from 0.8 to 1.9 N/m with the mesh and the thickness.", "The cut breaks 22.5 Mg–Ag (2.83 to 2.87 Å), 18.7 Ag–Ag (2.85 to 3.32 Å) and 11.2 Mg–Mg (3.32 Å) bonds per nm², for the two new faces together.", "The slab is bare and stoichiometric. A learned potential (PET-OMat) chose its cut and starting positions, from which r²SCAN relaxed it. A reconstruction may have been missed, and no other thickness was tried."], "values": {"surface_energy_J_per_m2": 0.94, "work_function_eV": 4.14, "tensile_surface_stress_averaged_over_directions_N_per_m": 1.0, "outer_atoms_move_out_from_slab_middle_A": {"Ag": -0.09, "Mg": 0.06}}, "structure": {"cell": {"a": 3.315, "c": 22.775}, "sites": [["Mg", "2a", 0, 0, 0], ["Mg", "4e", 0, 0, 0.1445], ["Ag", "4e", 0, 0, 0.2857], ["Ag", "4e", 0, 0, 0.4276]], "relaxed_in": "r²SCAN", "starting_structure": "a calculated one from the Alexandria database", "slab": {"atoms": 35, "thickness_A": 11.7, "surface_cell": {"a": 4.69, "b": 11.63, "gamma": 101.6}}}, "ground_state": {"method": "r²SCAN", "program": "dft", "energy_above_hull_meV_per_atom": 9, "magnetic_order": "none"}, "run_times": {"this_property": ["The learned potential PET-OMat, first guess at the structure, which DFT may not use (7 atoms): 11 s on 4 vCPUs (AMD EPYC).", "The learned potential PET-OMat, screening and relaxations of candidate slabs, 3 runs (at most 112 atoms): from 14 s (1 face) to 2.8 min (14 faces) on 16 vCPUs, summing to 3.8 min.", "r²SCAN relaxation in a fixed cell, 3 runs (cell with vacuum): from 66 s (35 atoms, 32 k-points, 5 steps) to 2.0 min (56 atoms, 22 k-points, 4 steps) on 16 vCPUs (Intel Xeon), summing to 4.3 min.", "r²SCAN relaxation in a fixed cell (7 atoms, 121 k-points, cell with vacuum, 5 steps): 29 s on 4 vCPUs (Intel Xeon).", "r²SCAN single point, 4 runs: from 17 s (14 atoms, 1,020 k-points) to 86 s (35 atoms, 60 k-points, cell with vacuum) on 16 vCPUs, summing to 3.7 min.", "r²SCAN single point, 4 runs (7 atoms): from 24 s (289 k-points, cell with vacuum) to 2.6 min (1,700 k-points) on 4 vCPUs (Intel Xeon), summing to 7.0 min.", "Together these used 3.7 vCPU-hours.", "These runs were for 4 cuts of its faces together."]}}